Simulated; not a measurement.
{"defect": "a vacancy of O", "place": "4.4 Å into the amorphous SiO₂ from interface 1, 4H-SiC(1-100) under SiO₂", "stack": "SiO₂ on 4H-SiC(1-100)", "series": ["the O vacancy in a stack of SiO₂ on 4H-SiC(1-100), by its depth at interface 1, 4H-SiC(1-100) under SiO₂"], "model": "The clean cell has 265 atoms and is 12.3 × 10.1 Å in the plane. It repeats 13 Å of 4H-SiC and 12 Å of amorphous SiO₂, with no vacuum. In the plane the 4H-SiC has r²SCAN's lattice constant (a = 3.078 Å). The film is one small, fully bonded network of about 2.2 g/cm³, which stands in for the glass. Interface 1 has seven Si–O, four C–Si and three C–O bonds to the film. Interface 2 has seven Si–O, five C–Si and two C–O bonds to the film. The cell is one of 48 networks that were annealed by switching bonds under a model of springs, with four H atoms on chosen sorts of site. The learned potential PET-MAD relaxed the lowest, and r²SCAN chose among eight for a low energy, a clean gap, a small field in the channel and a usual density. The cell was aged until 47 anneals and pushes with PET-MAD proposed nothing that r²SCAN put 0.01 eV lower. r²SCAN then relaxed its atoms and its period. A real interface has many local structures, and this is only one.", "method": "Plane-wave PAW DFT in our DFT code, with waves that fade out about a cutoff of 510 eV and end at 561, the one k-point (¼, ¼, ¼) and 0.01 eV of Gaussian smearing. The meta-GGA r²SCAN and the screened hybrid HSE06 each relaxed all the atoms, at a fixed lattice. The learned potential PET-MAD, which knows no charge, relaxed 48 starts near this site and proposed 14 forms. Rough neutral single points, and then the relaxed states' orbitals, suggested which charges could be stable with the Fermi level between about -1.6 and 4.7 eV on HSE06's scale below. No charge past ±4 was tried, nor past ±2 in a cell that differs from the clean one only by an O atom or an added H. r²SCAN relaxed the likeliest forms, and some that were built by rule, with the charge +2, +1 or 0. In each charge that it held, it also relaxed any new form among the lowest two that another learned potential found from those forms and 32 or more distortions. That search had two rounds, whose starts and forms are counted together, repeats included. The second had more and other distortions, and handed up to twice as many forms to r²SCAN. HSE06 relaxed the lowest of them and further starts, with the charge +2, +1 or 0. Each charge's lowest state was then solved again, in every functional, with a free spin and a search for lower electronic states. A charge counts only if it stays at the defect. Its periodic images are removed by this study's own solution of Komsa and Pasquarello's model, with a Gaussian charge and a fitted dipole between layers of calculated permittivity, lined up at the far atoms. As a check, HSE06 relaxed each state again in a cell of twice the area, without that search. A layer's band edges are calculated apart, in the same functional on a k-mesh, and lined up by the potential at its inner atoms. They are the bulk material's, and lack a thin layer's confinement, though a monolayer's are those of the lone sheet. A crystal's have r²SCAN's shift from spin–orbit coupling, which nothing else has, and a glass's lie in the tails of its bands. No energy has vibrations or temperature.", "known_errors": "Against 10 measured levels of dangling bonds at Si and SiC under SiO₂, HSE06 was 0.58 eV off on average (28% of the gap). That failed our check, as it did no better between like cases than predicting no change. On Si its +1/0 levels were on average 0.31 eV too low (28%), and its 0/−1 levels 0.13 eV too high (12%). On SiC those of a C adatom over a second-layer C, which may not be the measured centre, were 2.01 eV too high (62%). On the hollow site, which was tried afterwards, its +1/0 level was 0.43 eV too low (13%), and its 0/−1 level 0.92 eV too high (28%). Against 46 measured levels of main-group defects in bulk crystals, placed in the middle of such stacks' channels, HSE06 gave a value for 43, and was 0.13 eV off on average (7% of the gap). That missed our marks, but beat predicting no change between like cases. Against 24 measured levels of transition metals placed likewise, HSE06 was 0.18 eV off on average (13% of the gap). That passed our check. Against 9 measured levels in insulators, which are less surely assigned, HSE06 gave a value for 7, and was 0.54 eV off on average (8% of the insulator's calculated gap), mostly too low. That missed our marks, but beat predicting no change between like cases. Against 36 measured valence offsets at insulators, HSE06 was 0.73 eV off on average (36% of their size), mostly too low. That missed our marks, but beat predicting no change between like cases. HSE06's isotropic hyperfine couplings were a median of 22% from 9 measured ones. That missed our marks, but beat predicting no change between like cases. A 4×4 k-mesh moved r²SCAN's formation energies of seven defects by up to 0.03 eV (about 1%) in a stack on Si that is 12 Å wide, and a Si vacancy's by 0.18 eV (about 5%) in one of 11 Å. The search for forms had one round unless the method says two, and it can miss a lower one, above all in a glass. After one round, a harder search put some charge over 0.1 eV lower in r²SCAN in 18 of 70 random defects, by 0.55 eV on average (19% of those formation energies) and up to 1.3. After two, a third round did so in 8 of 50 others, by 0.47 eV on average (23% of those formation energies) and up to 1.0. A state with fewer than two unpaired electrons had our DFT code's light search for lower electronic states, and its standard one lowered none of 180 such states. In 139 defects, VASP's r²SCAN levels on the same structures differed by 0.02 eV on average (0.8% of the first layer's HSE06 gap).", "notes": ["The defect may have further levels in its own layer's wider gap, since a charge whose orbital lies in the bands of 4H-SiC can't be kept on it here."], "conventions": "Edges, levels and orbitals count from each functional's own valence edge of 4H-SiC, where that layer comes nearest to the defect. A formation energy has the Fermi level there, and exchanges atoms with O₂ molecules. Atoms keep their numbers in the clean stack. The near atoms' places count from the defect's centre, with z across the layers. Each is at its periodic image nearest that, so a bond may cross the cell's edge. An IAO charge is an atom's charge in our DFT code's intrinsic atomic orbitals. A distortion includes any shift of whole layers against each other, which so small a cell can exaggerate.", "the_site_in_the_clean_stack_in_HSE06": {"atoms": [{"atom": "O216", "bonds_angstrom": ["Si 1.586", "Si 1.588"], "bond_angles_degrees": [173.2], "iao_charge": -0.94}], "distances_between_its_neighbours_angstrom": [3.17]}, "band_edges_eV": {"HSE06": {"4H-SiC": {"valence": 0.0, "conduction": 3.13}, "amorphous SiO₂": {"valence": -2.27, "conduction": 5.21}}, "HISS": {"4H-SiC": {"valence": 0.0, "conduction": 3.67}, "amorphous SiO₂": {"valence": -2.59, "conduction": 5.95}}, "TASK": {"4H-SiC": {"valence": 0.0, "conduction": 2.96}, "amorphous SiO₂": {"valence": -2.07, "conduction": 6.43}}, "r²SCAN": {"4H-SiC": {"valence": 0.0, "conduction": 2.6}, "amorphous SiO₂": {"valence": -1.84, "conduction": 4.52}}, "G₀W₀ from HSE06, in the bulk crystal, on HSE06's scale, with no like correction to the defect's levels": {"known_error": "G₀W₀'s edges aren't shown to be better than the hybrids'. It has no vertex terms or vibrations, its gap of Si is 1.41 eV, or 26% over the 1.12 measured at room temperature, and a start from r²SCAN made seven crystals' gaps 6 to 15% narrower.", "4H-SiC": {"valence": -0.68, "conduction": 3.01}}}, "lowest held charges as the Fermi level rises through the gap of 4H-SiC": {"HSE06": ["+2", "0"], "HISS": ["+2", "0"], "TASK": ["+2", "0"], "r²SCAN": ["+2", "0"]}, "charge_transition_levels": [{"charges": "+2/+1", "eV": {"HSE06": 1.19, "HISS": 1.53, "TASK": 0.85, "r²SCAN": 0.66}, "against 4H-SiC": {"in the gap": ["HSE06", "HISS", "TASK", "r²SCAN"]}, "in_HSE06": {"both_charges_can_be_the_lowest": false, "mass_weighted_distortion_angstrom_root_u": 2.7, "from the edges of 4H-SiC, eV": {"over_valence": 1.19, "under_conduction": 1.94}, "from the edges of amorphous SiO₂, eV": {"over_valence": 3.46, "under_conduction": 4.01}, "at the fixed atoms of charge +2": {"vertical_level_eV": 3.21, "relaxation_energy_eV": 2.02}, "eV in a cell of twice the area": 1.19}}, {"charges": "+2/0", "eV": {"HSE06": 0.61, "HISS": 0.97, "TASK": 0.17, "r²SCAN": 0.17}, "against 4H-SiC": {"in the gap": ["HSE06", "HISS", "TASK", "r²SCAN"]}, "in_HSE06": {"both_charges_can_be_the_lowest": true, "mass_weighted_distortion_angstrom_root_u": 10.8, "note": "The two charges differ in their bonds, so the distortion and any relaxation energy include that rebonding, which may have a barrier.", "from the edges of 4H-SiC, eV": {"over_valence": 0.61, "under_conduction": 2.52}, "from the edges of amorphous SiO₂, eV": {"over_valence": 2.88, "under_conduction": 4.59}, "eV in a cell of twice the area": 0.54}}, {"charges": "+1/0", "eV": {"HISS": 0.41, "TASK": -0.5, "r²SCAN": -0.32}, "against 4H-SiC": {"in the gap": ["HSE06", "HISS"], "under the valence edge": ["TASK", "r²SCAN"]}, "in_HSE06": {"both_charges_can_be_the_lowest": false, "mass_weighted_distortion_angstrom_root_u": 11.6, "note": "The two charges differ in their bonds, so the distortion and any relaxation energy include that rebonding, which may have a barrier.", "from the edges of 4H-SiC, eV": {"under_conduction": 3.1}, "from the edges of amorphous SiO₂, eV": {"over_valence": 2.3, "under_conduction": 5.17}, "eV in a cell of twice the area": -0.11}}], "U = E(q+1) + E(q−1) − 2E(q), in eV, by q": {"+1": {"HSE06": -1.16, "HISS": -1.12, "TASK": -1.35, "r²SCAN": -0.97}}, "charge_states": [{"charge": "+2", "formation_energy_eV": {"HSE06": 3.78, "HISS": 3.54, "r²SCAN": 4.83}, "in_HSE06": {"net_spin_moment_mu_B": 0, "atoms": [{"atom": "Si177", "bonds_angstrom": {"O236": 1.578, "O261": 1.595, "O219": 1.619, "O230": 1.761}, "bond_angles_degrees": [105.6, 106.3, 108.0, 109.2, 111.6, 115.6], "iao_charge": 1.84, "iao_charge_in_the_clean_stack": 1.86}, {"atom": "Si189", "bonds_angstrom": {"O239": 1.559, "O202": 1.565, "O260": 1.575}, "bond_angles_degrees": [110.9, 121.4, 127.7], "iao_charge": 1.92, "iao_charge_in_the_clean_stack": 1.86}], "distances_across_the_defect_angstrom": {"Si177–Si189": 4.6}, "new_bonds_angstrom": {"Si177–O230": 1.76}, "largest_move_of_a_host_atom_angstrom": {"within 5 Å": 1.11, "beyond": 0.31}, "localised_orbitals": [{"eV": 2.55, "spin": "both", "filling": 0.0, "share_on_the_near_atoms": 0.87, "largest_shares": {"Si189": 0.42, "O202": 0.13, "O260": 0.11, "O239": 0.09}}, {"eV": 3.53, "spin": "both", "filling": 0.0, "share_on_the_near_atoms": 0.47, "largest_shares": {"Si189": 0.26, "O202": 0.06, "O260": 0.06, "O239": 0.05}}, {"eV": 3.55, "spin": "both", "filling": 0.0, "share_on_the_near_atoms": 0.44, "largest_shares": {"Si189": 0.24, "O202": 0.06, "O260": 0.05, "O239": 0.05}}], "included_correction_for_periodic_images_eV": 0.62, "near_atoms_angstrom": {"Si189": [1.66, 0.24, 0.9], "O260": [0.94, 1.65, 0.87], "O202": [1.26, -1.02, 1.74], "O219": [-2.0, -1.38, -0.5], "O261": [-0.74, -0.15, -2.44], "Si177": [-2.13, -0.25, -1.66], "O203": [0.1, 2.51, -1.42], "O239": [2.88, 0.22, -0.07], "O236": [-2.63, 1.16, -1.18], "Si176": [0.93, 3.03, -0.14], "Si190": [1.02, -2.12, 3.07], "Si192": [-0.2, -0.82, -3.81], "Si186": [-3.19, -2.49, -0.34], "Si167": [0.18, 2.82, -3.01], "Si184": [4.04, -0.59, -0.92], "O225": [-0.08, -2.42, -3.41], "Si170": [-3.6, 2.29, -0.56], "O230": [-3.31, -0.81, -2.84]}}, "change of HSE06's formation energy in a cell of twice the area, eV": 0.1}, {"charge": "+1", "formation_energy_eV": {"HSE06": 4.97, "HISS": 5.07, "r²SCAN": 5.48}, "in_HSE06": {"net_spin_moment_mu_B": 1, "atoms": [{"atom": "Si177", "bonds_angstrom": {"O236": 1.577, "O261": 1.592, "O219": 1.611, "O230": 1.783}, "bond_angles_degrees": [104.6, 104.7, 107.1, 110.7, 111.9, 116.8], "iao_charge": 1.85, "iao_charge_in_the_clean_stack": 1.86}, {"atom": "Si189", "bonds_angstrom": {"O239": 1.635, "O260": 1.652, "O202": 1.664}, "bond_angles_degrees": [101.6, 110.9, 118.8], "iao_charge": 1.39, "iao_charge_in_the_clean_stack": 1.86}], "distances_across_the_defect_angstrom": {"Si177–Si189": 5.0}, "new_bonds_angstrom": {"Si177–O230": 1.78}, "largest_move_of_a_host_atom_angstrom": {"within 5 Å": 1.1, "beyond": 0.28}, "hirshfeld_spins": {"Si189": 0.66}, "hyperfine_couplings_MHz": [{"atom": "Si189", "isotope": "Si-29", "isotropic": -1186.6, "principal_values": [-1295.7, -1132.6, -1131.4]}, {"atom": "O260", "isotope": "O-17", "isotropic": -87.8, "principal_values": [-108.2, -78.1, -77.2]}, {"atom": "O202", "isotope": "O-17", "isotropic": -73.9, "principal_values": [-104.3, -59.4, -57.9]}, {"atom": "O239", "isotope": "O-17", "isotropic": -64.5, "principal_values": [-84.2, -55.1, -54.1]}], "localised_orbitals": [{"eV": 0.43, "spin": "up", "filling": 1.0, "share_on_the_near_atoms": 0.92, "largest_shares": {"Si189": 0.6, "O202": 0.12}}, {"eV": 3.69, "spin": "down", "filling": 0.0, "share_on_the_near_atoms": 0.62, "largest_shares": {"Si189": 0.39, "O202": 0.07}}], "included_correction_for_periodic_images_eV": 0.09, "near_atoms_angstrom": {"O260": [0.95, 1.65, 0.88], "Si189": [1.91, 0.36, 1.26], "O202": [1.2, -1.08, 1.69], "O219": [-2.02, -1.38, -0.5], "O261": [-0.75, -0.14, -2.45], "Si177": [-2.12, -0.25, -1.64], "O239": [2.79, 0.2, -0.1], "O203": [0.08, 2.51, -1.42], "Si176": [0.93, 2.96, -0.1], "O236": [-2.64, 1.17, -1.19], "Si190": [1.02, -2.1, 2.98], "Si192": [-0.2, -0.82, -3.81], "Si186": [-3.22, -2.48, -0.34], "Si184": [3.95, -0.58, -0.9], "Si167": [0.18, 2.82, -2.99], "O225": [-0.08, -2.42, -3.42], "Si170": [-3.61, 2.3, -0.55], "O230": [-3.31, -0.81, -2.84]}}, "change of HSE06's formation energy in a cell of twice the area, eV": 0.09, "higher_forms_without_the_electronic_search": {"r²SCAN": [{"eV_higher": 0.04, "net_spin_moment_mu_B": 1, "new_bonds_angstrom": {"Si177–O230": 1.79}}, {"eV_higher": 0.6, "net_spin_moment_mu_B": 1}]}}, {"charge": "0", "formation_energy_eV": {"HSE06": 5.0, "HISS": 5.49, "r²SCAN": 5.16}, "in_HSE06": {"net_spin_moment_mu_B": 0, "atoms": [{"atom": "Si177", "bonds_angstrom": {"O261": 1.634, "O219": 1.644, "O236": 1.652, "Si189": 2.44}, "bond_angles_degrees": [104.9, 105.0, 106.2, 107.8, 112.8, 120.3], "iao_charge": 1.39, "iao_charge_in_the_clean_stack": 1.86}, {"atom": "Si189", "bonds_angstrom": {"O239": 1.645, "O202": 1.646, "O260": 1.657, "Si177": 2.44}, "bond_angles_degrees": [101.5, 102.7, 106.1, 108.5, 118.6, 120.1], "iao_charge": 1.42, "iao_charge_in_the_clean_stack": 1.86}], "distances_across_the_defect_angstrom": {"Si177–Si189": 2.44}, "new_bonds_angstrom": {"Si177–Si189": 2.44}, "largest_move_of_a_host_atom_angstrom": {"within 5 Å": 0.49, "beyond": 0.15}, "included_correction_for_periodic_images_eV": 0.0, "near_atoms_angstrom": {"Si189": [1.02, 0.12, 0.45], "Si177": [-1.09, -0.04, -0.76], "O202": [1.04, -1.03, 1.63], "O260": [1.07, 1.72, 0.9], "O219": [-1.85, -1.38, -0.18], "O261": [-0.66, -0.18, -2.33], "O239": [2.45, -0.03, -0.35], "O236": [-2.17, 1.21, -0.72], "O203": [0.25, 2.52, -1.43], "Si176": [1.08, 3.02, -0.1], "Si190": [0.98, -2.04, 2.92], "Si192": [-0.24, -0.82, -3.73], "Si186": [-3.16, -2.32, -0.32], "Si184": [3.81, -0.66, -0.96], "Si170": [-3.32, 2.3, -0.43], "Si167": [0.24, 2.82, -3.0], "O225": [-0.09, -2.44, -3.41]}}, "change of HSE06's formation energy in a cell of twice the area, eV": -0.05, "higher_forms_without_the_electronic_search": {"r²SCAN": [{"eV_higher": 2.95, "net_spin_moment_mu_B": 0, "new_bonds_angstrom": {"Si177–O230": 1.8}}]}}], "to_add_to_HSE06's_formation_energies_eV": {"with O from amorphous SiO₂ that is in equilibrium with the element Si": -4.29}, "agreement_of_the_functionals": {"formation_energies_of_one_sign": "3 of 3"}, "run_times": ["r²SCAN relaxation in our DFT code, 12 runs (264 to 265 atoms): 40 to 385 s each on 16 vCPUs (AMD EPYC, AMD EPYC 9755, Intel Xeon).", "search of the defect's forms with the learned potential PET-MAD, 2 runs (264 atoms): 249 to 469 s each on 16 vCPUs (AMD EPYC, Intel Xeon).", "r²SCAN single point with a search for lower states in our DFT code, 4 runs (264 to 265 atoms): 83 to 533 s each on 16 vCPUs (AMD EPYC, Intel Xeon).", "r²SCAN rough single points on the proposed forms in our DFT code, 4 runs (264 atoms): 67 to 119 s each on 16 vCPUs (AMD EPYC).", "relaxations with a learned potential, and not DFT, 6 runs (264 atoms): 5 to 8 s each on one shared H100.", "HSE06 relaxation in our DFT code, 4 runs (264 to 265 atoms): 174 to 576 s each on 16 vCPUs (AMD EPYC, Intel Xeon).", "HSE06 single point with a search for lower states in our DFT code (265 atoms): 29 s on one H200.", "HSE06 single point with a search for lower states in our DFT code, 5 runs (264 atoms): 853 to 4,303 s each on 32 vCPUs (Intel Xeon).", "HISS single point with a search for lower states in our DFT code, 3 runs (264 atoms): 496 to 699 s each on 32 vCPUs (AMD EPYC).", "HISS single point with a search for lower states in our DFT code (265 atoms): 60 s on one H100.", "TASK single point with a search for lower states in our DFT code, 4 runs (264 to 265 atoms): 78 to 435 s each on 16 vCPUs (AMD EPYC, AMD EPYC 9755, Intel Xeon, Intel Xeon 6975P-C).", "HSE06 relaxation in our DFT code, 2 runs (529 to 530 atoms): 26 to 58 s each on one H100.", "HSE06 relaxation in our DFT code, 2 runs (529 atoms): 497 to 657 s each on 32 vCPUs (AMD EPYC)."]}